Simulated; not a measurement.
{"formula": "Th2Rh6B", "space_group": "Fm-3m", "property": "plasma frequency and Fermi velocity", "method": {"name": "r²SCAN", "program": "The DFT code and BoltzTraP2 26.3.1", "known_error": "In our tests on 28 metals, its plasma frequencies missed the measured ones by 13% in the median and were mostly too high, most of all in the magnets Fe and FeSn, at 1.7 and 2.6 times the measured."}, "notes": ["BoltzTraP2 interpolated the bands from 56 irreducible k-points. The sums over the Fermi surface are at 300 K, without spin–orbit coupling. The plasma frequency is Drude's, unscreened. All electrons are taken to have one mean free path λ, which isn't calculated. Correlations that make electrons heavier are left out.", "These are the figures of the magnetic order that is given, and can change much with that order."], "caution": "The crystal's structure or ground state is in some doubt; see the notes after the results.", "values": {"plasma_frequency_eV": 4.7, "rms_fermi_velocity_1e5_m_per_s": 4.28, "resistivity_times_mean_free_path_1e-16_ohm_m2": 10.8, "spin_polarisation_of_current_percent": -20}, "structure": {"cell": {"a": 8.339}, "sites": [["Th", "8c", 0.25, 0.25, 0.25], ["Rh", "24e", 0.2546, 0, 0], ["B", "4a", 0, 0, 0]], "relaxed_in": "r²SCAN", "starting_structure": "a calculated one from the Open Quantum Materials Database"}, "ground_state": {"method": "r²SCAN", "program": "dft", "energy_above_hull_meV_per_atom": 0, "magnetic_order": "ferromagnetic", "kind_of_order_is_decided_in_this_method": false}, "notes_on_the_results": {"notes": ["The mean plasma frequency is 2.98 eV for the majority spin and 3.63 eV for the minority spin, which add in squares. In these sums the two spins have 0.38 and 0.36 states per eV and atom, with root-mean-square velocities of 3.80 and 4.73 × 10⁵ m/s. With one relaxation time, the current's spin polarisation is 20%, in favour of the minority spin.", "The remaining notes are on the crystal's structure and ground state.", "The magnetic order is undecided, since the lowest states are too close to rank with confidence. DFT often gives a metal weak moments that the real one lacks, so this one's may not be real."]}, "run_times": {"this_property": ["r²SCAN single point with band energies (9 atoms, 9×9×9 k-mesh, bands at 29 k-points, spin-polarised): 28 s on 4 vCPUs (Intel Xeon).", "r²SCAN single point with band energies, 2 runs (9 atoms, 9×9×9 k-mesh, spin-polarised): 14 s (bands at 56 k-points) and 41 s (bands at 320 k-points) on 16 vCPUs (Intel Xeon).", "BoltzTraP2, band interpolation and Boltzmann transport, 2 runs (9 atoms, 18 bands): 18 s (29 irreducible k-points) and 19 s (56 irreducible k-points) on 4 vCPUs (AMD EPYC).", "Together these used 19 vCPU-minutes."]}}